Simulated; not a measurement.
{"material": "amorphous SiO₂/largely crystalline HfO₂ with an oxide layer of 75% Ta and 25% Cs", "family": "dipole layers between amorphous silica and largely crystalline hafnia", "design": {"dopant": "Ta", "codopant": "Cs", "share": 25}, "added_cations_1e14_per_cm2": {"Cs": 1.81, "Ta": 5.44}, "method": "Learned potentials made this structure. NEP89 quenched the two films, and PET-MAD relaxed them, and then, with every mass set to 25 u, melted the middle of the stack at 5000 K, held it at 3200 K for 4.5 ps, cooled it to 1400 K in 9 ps and then to 100 K, and relaxed it. r²SCAN at 500 eV (PAW, Γ point, dipole correction) then relaxed it for up to 12 steps, towards 0.12 eV/Å. Atoms tagged 0 stayed where the potentials put them, and those tagged 2 moved as one body. The undoped stacks' and crystalline oxides' values were calculated beforehand in the DFT code, with the same PAW files. A threshold shift is the vacuum step of a blank, which is the same stack with a layer of HfO₂, less this stack's.", "check_against_measurements": "This method missed its check: for six elements, differences between mean shifts were 0.32 V off, where 0.25 was allowed and predicting no change gives 0.44. That supports a large change's direction, and not its size. The other quantities are unchecked. No measured shift was compared for Cs.", "limits": "There is no silicon channel, gate metal or fixed charge, and the layer was put at the interface by hand. The potentials have no explicit long-range electrostatics. PET-MAD's energies favour large dipoles more than r²SCAN's do, so it probably exaggerates differences between layers. The slab's free faces can set its gap. The melt's height is fixed by an assumed volume for each oxide, which the added thickness mostly repeats.", "note": "This is one small glass. Its step scatters from glass to glass by 0.6 to 1.2 V, depending on the layer, so only the mean of many is a prediction. A state's shares are as the DFT code divides it among the atoms, and another division would give other shares.", "zero_of_the_shifts": "The blank only adds HfO₂ to HfO₂, which should shift nothing, yet its vacuum step lies 0.26 ± 0.05 V from that of the stack with no layer, for an unknown cause. So the zero of these shifts is unsure by about that much, and those from the blank were mostly more negative than the measured ones.", "threshold_shift_of_all_cells_V": {"mean": -0.837, "standard_error": 0.093, "cells": 128, "mean_from_the_stack_with_no_layer": -0.572}, "r2SCAN": {"vacuum_step_hafnia_less_silica_eV": 1.09, "slab_gap_eV": 2.966, "highest_filled_state_shares": {"O": 0.95, "Si": 0.0, "Hf": 0.05, "Cs": 0.0, "Ta": 0.0}, "lowest_empty_state_shares": {"O": 0.71, "Si": 0.27, "Hf": 0.0, "Cs": 0.01, "Ta": 0.0}, "threshold_shift_V": -2.716, "largest_force_left_eV_per_angstrom": 0.114, "dopants": {"Cs": {"effective_coordination_number": 6.15, "oxygen_bond_angstrom": 3.14, "share_of_its_oxygens_on_Si": 0.25, "share_of_its_oxygens_on_Hf": 0.5}, "Ta": {"effective_coordination_number": 4.75, "oxygen_bond_angstrom": 1.927, "share_of_its_oxygens_on_Si": 0.0, "share_of_its_oxygens_on_Hf": 0.81}}, "Si_O_Si_bridges": 48, "oxygens_on_one_Si": 0, "O_O_bonds": 0}, "structure_from_the_learned_potentials": {"cell_angstrom": [10.5, 10.5, 30.0], "elements": "O Si O O O O O O O O O O O Si Si Si O O Si Si O O O O Si Si O Si Si O Si O Si O O O O Si O Si Si O O O Si O O O O O Si O O O O O O O Si O Si O Si O O Si Si Si Si O O O O Hf O O O Hf O O O Hf O O Hf O O Hf Hf O O Hf O O O O Hf O O O O Hf Hf O Hf O Hf Hf O Hf O O O Hf O O Hf O O Hf O O O Hf Hf O Hf O O O O Hf Hf O O Hf O O O O O Hf O O O O O O O O O Cs Ta Cs Ta O O O O O O Ta Ta Ta O Ta O O", "tags": "100110001110111100110010000011100110110001111101011010011110000111001100121121222111221122211111122121222221211212221121221121112212211221112221111111111111111111111111", "positions_angstrom": [[7.668, 9.033, 12.102], [8.002, 7.991, 6.055], [7.133, 3.147, 7.426], [7.908, 6.563, 9.5], [0.948, 5.718, 10.449], [8.863, 3.274, 5.518], [6.727, 7.056, 5.669], [1.797, 2.548, 8.505], [9.789, 7.22, 12.04], [4.337, 5.633, 12.651], [3.179, 6.872, 10.772], [3.029, 1.208, 6.591], [10.238, 9.832, 12.015], [6.476, 10.121, 11.771], [9.882, 3.243, 11.81], [3.168, 6.8, 12.396], [7.755, 9.486, 5.394], [6.931, 1.698, 5.169], [4.769, 4.678, 11.345], [3.54, 9.664, 12.122], [6.109, 5.636, 7.801], [7.339, 0.576, 7.53], [0.651, 0.857, 10.122], [2.779, 5.827, 8.407], [5.842, 5.8, 6.214], [6.678, 1.872, 8.297], [9.803, 2.257, 7.974], [6.895, 0.259, 5.971], [4.84, 9.183, 9.499], [1.718, 6.276, 12.884], [0.39, 6.018, 11.971], [10.271, 7.116, 8.186], [10.006, 3.238, 6.656], [5.051, 10.095, 12.592], [5.578, 3.342, 11.849], [5.298, 10.439, 5.973], [5.822, 5.414, 10.406], [6.947, 2.514, 11.403], [10.113, 4.796, 7.101], [2.876, 5.554, 6.807], [8.895, 7.682, 8.845], [7.017, 2.247, 9.821], [8.259, 3.279, 11.945], [6.087, 10.01, 10.183], [9.205, 8.694, 11.588], [0.176, 1.95, 12.432], [8.03, 8.326, 7.64], [3.355, 4.347, 10.578], [1.516, 6.285, 6.222], [3.63, 9.338, 10.55], [0.743, 0.554, 11.749], [4.183, 9.732, 8.139], [7.029, 1.088, 12.139], [0.881, 2.665, 6.006], [4.234, 6.1, 6.084], [9.214, 8.758, 9.973], [0.628, 10.23, 14.322], [2.307, 0.245, 12.215], [2.499, 5.642, 9.962], [3.01, 3.944, 6.614], [10.464, 6.344, 6.763], [6.355, 4.455, 5.399], [4.367, 0.51, 7.177], [10.312, 4.618, 12.543], [10.307, 3.291, 10.254], [6.322, 6.368, 9.209], [2.219, 2.569, 6.925], [7.271, 3.165, 5.814], [0.378, 2.186, 9.214], [5.433, 7.71, 9.248], [9.401, 7.14, 5.756], [5.075, 1.674, 8.079], [3.198, 8.685, 17.667], [9.222, 10.064, 24.403], [7.243, 10.182, 20.769], [1.63, 5.706, 15.901], [5.721, 8.6, 23.009], [9.275, 6.054, 20.723], [2.222, 0.823, 22.823], [2.222, 3.349, 23.011], [7.472, 0.857, 24.778], [7.672, 8.65, 19.613], [3.994, 1.958, 21.193], [4.041, 4.829, 16.751], [7.471, 7.482, 23.299], [3.97, 6.108, 24.77], [9.41, 1.763, 18.878], [3.181, 0.39, 17.424], [2.222, 10.066, 24.404], [3.973, 8.916, 24.83], [9.22, 0.818, 22.82], [5.808, 1.187, 20.625], [6.685, 1.73, 18.913], [5.816, 8.147, 18.716], [9.166, 0.68, 16.146], [4.722, 7.349, 16.044], [0.705, 3.183, 19.303], [3.972, 0.858, 24.774], [2.222, 8.598, 23.012], [9.088, 7.246, 18.867], [5.722, 6.074, 22.818], [2.086, 6.002, 20.517], [3.972, 2.233, 23.303], [9.222, 3.344, 23.014], [5.722, 4.817, 24.399], [7.469, 3.668, 24.829], [3.97, 7.484, 23.301], [2.452, 0.674, 20.701], [7.471, 8.916, 24.826], [3.042, 6.627, 17.035], [0.478, 7.225, 21.146], [0.473, 3.665, 24.829], [3.62, 7.326, 21.202], [5.723, 10.067, 24.403], [9.223, 8.595, 23.011], [0.469, 6.106, 24.779], [9.073, 0.87, 20.756], [3.697, 6.281, 18.907], [9.225, 6.067, 22.818], [3.892, 8.354, 19.57], [2.216, 6.072, 22.82], [3.972, 3.667, 24.829], [1.388, 6.836, 18.668], [0.481, 8.628, 18.61], [0.471, 7.478, 23.304], [0.374, 4.715, 20.584], [7.288, 4.01, 18.566], [2.512, 1.114, 15.789], [0.472, 8.915, 24.831], [7.471, 6.109, 24.77], [8.219, 4.526, 20.16], [2.221, 4.816, 24.402], [7.47, 2.23, 23.304], [2.007, 9.344, 19.968], [1.776, 3.634, 17.556], [0.472, 2.23, 23.303], [5.722, 3.35, 23.009], [7.683, 7.365, 21.125], [9.901, 4.203, 17.981], [1.067, 10.216, 17.357], [5.724, 0.824, 22.822], [9.222, 4.815, 24.403], [0.47, 0.855, 24.775], [9.554, 9.645, 19.754], [4.213, 2.121, 17.761], [0.346, 2.764, 15.355], [7.442, 9.828, 17.786], [0.484, 1.774, 21.056], [2.033, 1.493, 18.991], [7.433, 7.924, 15.912], [4.373, 10.332, 19.855], [2.981, 3.096, 13.959], [5.844, 8.624, 16.817], [6.469, 4.819, 14.819], [8.746, 6.882, 16.813], [2.605, 4.077, 19.87], [5.013, 10.215, 16.491], [3.342, 8.284, 12.974], [9.411, 5.539, 15.692], [5.444, 4.11, 19.206], [7.561, 2.121, 21.251], [0.392, 4.346, 16.36], [3.825, 3.83, 18.321], [8.078, 1.186, 17.585], [10.212, 8.048, 16.805], [0.565, 0.728, 15.735], [7.584, 2.819, 16.835], [7.376, 5.716, 17.569]]}, "structure_after_r2SCAN": {"cell_angstrom": [10.5, 10.5, 30.0], "elements": "O Si O O O O O O O O O O O Si Si Si O O Si Si O O O O Si Si O Si Si O Si O Si O O O O Si O Si Si O O O Si O O O O O Si O O O O O O O Si O Si O Si O O Si Si Si Si O O O O Hf O O O Hf O O O Hf O O Hf O O Hf Hf O O Hf O O O O Hf O O O O Hf Hf O Hf O Hf Hf O Hf O O O Hf O O Hf O O Hf O O O Hf Hf O Hf O O O O Hf Hf O O Hf O O O O O Hf O O O O O O O O O Cs Ta Cs Ta O O O O O O Ta Ta Ta O Ta O O", "tags": "100110001110111100110010000011100110110001111101011010011110000111001100121121222111221122211111122121222221211212221121221121112212211221112221111111111111111111111111", "positions_angstrom": [[7.672, 9.001, 12.084], [8.002, 7.991, 6.055], [7.133, 3.147, 7.426], [7.898, 6.571, 9.494], [0.97, 5.709, 10.453], [8.863, 3.274, 5.518], [6.727, 7.056, 5.669], [1.797, 2.548, 8.505], [9.808, 7.212, 12.023], [4.338, 5.593, 12.676], [3.198, 6.85, 10.791], [3.029, 1.208, 6.591], [10.244, 9.828, 12.069], [6.48, 10.091, 11.762], [9.89, 3.238, 11.815], [3.182, 6.767, 12.417], [7.755, 9.486, 5.394], [6.931, 1.698, 5.169], [4.778, 4.646, 11.374], [3.534, 9.642, 12.13], [6.109, 5.636, 7.801], [7.339, 0.576, 7.53], [0.643, 0.853, 10.144], [2.779, 5.827, 8.407], [5.842, 5.8, 6.214], [6.678, 1.872, 8.297], [9.803, 2.257, 7.974], [6.895, 0.259, 5.971], [4.828, 9.167, 9.504], [1.721, 6.266, 12.898], [0.403, 6.006, 11.974], [10.271, 7.116, 8.186], [10.006, 3.238, 6.656], [5.054, 10.071, 12.57], [5.581, 3.303, 11.85], [5.298, 10.439, 5.973], [5.823, 5.398, 10.42], [6.952, 2.492, 11.409], [10.113, 4.796, 7.101], [2.876, 5.554, 6.807], [8.895, 7.682, 8.845], [7.017, 2.235, 9.815], [8.27, 3.255, 11.923], [6.085, 9.984, 10.171], [9.223, 8.688, 11.598], [0.176, 1.953, 12.447], [8.03, 8.326, 7.64], [3.377, 4.33, 10.568], [1.516, 6.285, 6.222], [3.616, 9.326, 10.55], [0.739, 0.557, 11.786], [4.183, 9.732, 8.139], [7.048, 1.053, 12.112], [0.881, 2.665, 6.006], [4.234, 6.1, 6.084], [9.237, 8.756, 9.974], [0.596, 10.438, 14.63], [2.289, 0.202, 12.244], [2.522, 5.627, 9.973], [3.01, 3.944, 6.614], [10.464, 6.344, 6.763], [6.355, 4.455, 5.399], [4.367, 0.51, 7.177], [10.303, 4.619, 12.537], [10.32, 3.29, 10.254], [6.311, 6.354, 9.226], [2.219, 2.569, 6.925], [7.271, 3.165, 5.814], [0.379, 2.178, 9.226], [5.41, 7.69, 9.236], [9.401, 7.14, 5.756], [5.075, 1.674, 8.079], [3.503, 8.601, 18.154], [9.165, 9.92, 24.989], [7.194, 10.043, 21.359], [1.593, 5.628, 16.437], [5.664, 8.456, 23.596], [9.212, 5.944, 21.319], [2.164, 0.679, 23.409], [2.165, 3.204, 23.598], [7.415, 0.713, 25.365], [7.585, 8.52, 20.194], [3.927, 1.835, 21.763], [4.022, 4.68, 17.289], [7.414, 7.338, 23.886], [3.913, 5.964, 25.357], [9.277, 1.725, 19.492], [3.179, 0.348, 17.976], [2.165, 9.921, 24.99], [3.916, 8.772, 25.417], [9.163, 0.674, 23.406], [5.742, 1.05, 21.229], [6.643, 1.553, 19.497], [5.746, 8.02, 19.342], [9.301, 0.514, 16.865], [4.666, 7.21, 16.474], [0.637, 3.068, 19.868], [3.915, 0.714, 25.361], [2.165, 8.454, 23.598], [9.027, 7.115, 19.446], [5.665, 5.93, 23.404], [2.031, 5.875, 21.133], [3.914, 2.089, 23.89], [9.164, 3.199, 23.601], [5.665, 4.673, 24.986], [7.412, 3.524, 25.416], [3.913, 7.34, 23.887], [2.378, 0.583, 21.271], [7.414, 8.772, 25.412], [3.074, 6.475, 17.544], [0.432, 7.097, 21.724], [0.416, 3.521, 25.416], [3.57, 7.173, 21.765], [5.666, 9.922, 24.989], [9.166, 8.451, 23.598], [0.412, 5.962, 25.366], [9.002, 0.749, 21.348], [3.689, 6.05, 19.43], [9.168, 5.923, 23.405], [3.79, 8.23, 20.151], [2.159, 5.928, 23.407], [3.915, 3.523, 25.415], [1.502, 6.912, 19.251], [0.393, 8.579, 19.101], [0.414, 7.334, 23.891], [0.33, 4.623, 21.11], [7.352, 3.789, 19.178], [2.52, 1.132, 16.346], [0.415, 8.77, 25.417], [7.414, 5.965, 25.357], [8.202, 4.386, 20.781], [2.164, 4.672, 24.989], [7.413, 2.086, 23.891], [1.959, 9.284, 20.427], [1.72, 3.628, 18.165], [0.415, 2.086, 23.89], [5.664, 3.206, 23.595], [7.64, 7.256, 21.709], [9.816, 4.072, 18.536], [1.191, 10.002, 17.768], [5.667, 0.68, 23.408], [9.165, 4.671, 24.989], [0.412, 0.711, 25.361], [9.463, 9.58, 20.227], [4.128, 2.062, 18.475], [0.327, 2.705, 15.898], [7.31, 9.675, 18.317], [0.428, 1.652, 21.639], [1.907, 1.364, 19.539], [7.249, 7.736, 16.587], [4.323, 10.164, 20.524], [3.028, 3.223, 14.607], [5.615, 8.561, 17.441], [6.427, 4.764, 15.421], [8.623, 6.762, 17.419], [2.576, 3.946, 20.494], [4.998, 10.227, 16.976], [3.362, 8.257, 12.974], [9.361, 5.448, 16.275], [5.497, 3.974, 19.818], [7.497, 1.987, 21.829], [0.343, 4.275, 16.94], [3.842, 3.83, 18.99], [8.012, 1.004, 18.163], [10.09, 7.945, 17.356], [0.602, 0.686, 16.202], [7.524, 2.595, 17.356], [7.358, 5.48, 18.164]]}, "run_times": ["melt and quench of 2 cells with the learned potential PET-MAD, 64 runs (168 atoms): 2,110 to 6,771 s each on 4 vCPUs (AMD EPYC, Intel Xeon).", "r²SCAN relaxation, 128 runs (168 atoms): 144 to 1,174 s each on 16 vCPUs (AMD EPYC, Intel Xeon).", "HSE06 single point, 4 runs (168 atoms): 467 to 1,101 s each on 16 vCPUs (AMD EPYC)."]}